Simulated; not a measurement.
{"defect": "a vacancy of O", "place": "7.3 Å into the amorphous SiO₂ from interface 2, monolayer MoS₂ over amorphous SiO₂", "stack": "amorphous SiO₂ on monolayer MoS₂", "series": ["the O vacancy in a stack of amorphous SiO₂ on monolayer MoS₂, by its depth at interface 2, monolayer MoS₂ over amorphous SiO₂"], "model": "The clean cell has 183 atoms and is 12.7 × 11.0 Å in the plane. It repeats 6 Å of monolayer MoS₂ and 16 Å of amorphous SiO₂, with no vacuum. The periodic stack alternates unstrained monolayer MoS₂ with amorphous SiO₂, whose outermost O atoms are 14 Å apart, across van der Waals gaps. The oxide's faces have 2.9 hydroxyl groups per nm². The oxide was melted and quenched alone, between flat walls, on the learned potential NEP89, and then annealed on the learned potential PET-MAD, while a restraint kept the film from polarising along the normal. This one was chosen from 8 that r²SCAN+rVV10 relaxed, by their energies, gaps, built-in fields and odd coordinations. r²SCAN+rVV10 aged it by keeping whichever of 84 local disturbances lowered it, and relaxed its atoms and its period. It is one model of many possible local structures.", "method": "Plane-wave PAW DFT in our DFT code, with waves that fade out about a cutoff of 510 eV and end at 561, the one k-point (¼, ¼, ¼) and 0.01 eV of Gaussian smearing. The meta-GGA r²SCAN and the screened hybrid HSE06 each relaxed all the atoms, at a fixed lattice. In this stack r²SCAN has rVV10 and HSE06 has D3(BJ), and the others have no dispersion. In the model that corrects for periodic images, the sheet has its bulk crystal's permittivities over one layer's spacing, and a further 0.6 Å of vacuum, with smoothed edges, parts it from the insulator on each side. That width was fitted to the far atoms' potentials in 58 charged states of such stacks with glasses, and in five with h-BN. The learned potential PET-MAD, which knows no charge, relaxed 48 starts near this site and proposed 13 forms. Rough neutral single points, and then the relaxed states' orbitals, suggested which charges could be stable with the Fermi level between about -1.6 and 3.7 eV on HSE06's scale below. No charge past ±4 was tried, nor past ±2 in a cell that differs from the clean one only by an O atom or an added H. r²SCAN relaxed the likeliest forms, and some that were built by rule, with the charge +2, +1 or 0. In each charge that it held, it also relaxed any new form among the lowest two that another learned potential found from those forms and 32 or more distortions. That search had two rounds, whose starts and forms are counted together, repeats included. The second had more and other distortions, and handed up to twice as many forms to r²SCAN. HSE06 relaxed the lowest of them and further starts, with the charge +2, +1 or 0. Each charge's lowest state was then solved again, in every functional, with a free spin and a search for lower electronic states. A charge counts only if it stays at the defect. Its periodic images are removed by this study's own solution of Komsa and Pasquarello's model, with a Gaussian charge and a fitted dipole between layers of calculated permittivity, lined up at the far atoms. As a check, HSE06 relaxed each state again in a cell of twice the area, without that search. A layer's band edges are calculated apart, in the same functional on a k-mesh, and lined up by the potential at its inner atoms. They are the bulk material's, and lack a thin layer's confinement, though a monolayer's are those of the lone sheet. A crystal's have r²SCAN's shift from spin–orbit coupling, which nothing else has, and a glass's lie in the tails of its bands. No energy has vibrations or temperature.", "known_errors": "Against 10 measured levels of dangling bonds at Si and SiC under SiO₂, HSE06 was 0.58 eV off on average (28% of the gap). That failed our check, as it did no better between like cases than predicting no change. On Si its +1/0 levels were on average 0.31 eV too low (28%), and its 0/−1 levels 0.13 eV too high (12%). On SiC those of a C adatom over a second-layer C, which may not be the measured centre, were 2.01 eV too high (62%). Against 46 measured levels of main-group defects in bulk crystals, placed in the middle of such stacks' channels, HSE06 gave a value for 43, and was 0.13 eV off on average (7% of the gap). That missed our marks, but beat predicting no change between like cases. Against 24 measured levels of transition metals placed likewise, HSE06 was 0.18 eV off on average (13% of the gap). That passed our check. Against 9 measured levels in insulators, which are less surely assigned, HSE06 gave a value for 7, and was 0.54 eV off on average (8% of the insulator's calculated gap), mostly too low. That missed our marks, but beat predicting no change between like cases. Against 36 measured valence offsets at insulators, HSE06 was 0.73 eV off on average (36% of their size), mostly too low. That missed our marks, but beat predicting no change between like cases. HSE06's isotropic hyperfine couplings were a median of 22% from 9 measured ones. That missed our marks, but beat predicting no change between like cases. This stack's HSE06 barrier for holes from MoS₂ into amorphous SiO₂, as a mean over its interfaces, is 1.17 eV (30%) under one laboratory's measurement. A 4×4 k-mesh moved r²SCAN's formation energies of seven defects by up to 0.03 eV (about 1%) in a stack on Si that is 12 Å wide, and a Si vacancy's by 0.18 eV (about 5%) in one of 11 Å. The search for forms had one round unless the method says two, and it can miss a lower one, above all in a glass. After one round, a harder search put some charge over 0.1 eV lower in r²SCAN in 18 of 70 random defects, by 0.55 eV on average (19% of those formation energies) and up to 1.3. After two, a third round did so in 8 of 50 others, by 0.47 eV on average (23% of those formation energies) and up to 1.0. A state with fewer than two unpaired electrons had our DFT code's light search for lower electronic states, and its standard one lowered none of 180 such states. In 139 defects, VASP's r²SCAN levels on the same structures differed by 0.02 eV on average (0.8% of the first layer's HSE06 gap).", "notes": ["In HSE06's charge +2 the atoms that have moved or rebonded reach nearly or right across the cell, so that form may need its own periodic images. ", "The defect may have further levels in its own layer's wider gap, since a charge whose orbital lies in the bands of monolayer MoS₂ can't be kept on it here.", "At a level outside the gap of monolayer MoS₂, one of the two charges would in time give its carrier to those bands. It stays at the defect here, since this thin cell's gap is wider or its own atoms hold it."], "conventions": "Edges, levels and orbitals count from each functional's own valence edge of monolayer MoS₂, where that layer comes nearest to the defect. A formation energy has the Fermi level there, and exchanges atoms with O₂ molecules. Atoms keep their numbers in the clean stack. The near atoms' places count from the defect's centre, with z across the layers. Each is at its periodic image nearest that, so a bond may cross the cell's edge. An IAO charge is an atom's charge in our DFT code's intrinsic atomic orbitals. A distortion leaves out any shift of the whole sheet against the film.", "the_site_in_the_clean_stack_in_HSE06": {"atoms": [{"atom": "O170", "bonds_angstrom": ["Si 1.623", "Si 1.631"], "bond_angles_degrees": [126.5], "iao_charge": -0.91}], "distances_between_its_neighbours_angstrom": [2.91]}, "band_edges_eV": {"HSE06": {"monolayer MoS₂": {"valence": 0.0, "conduction": 2.12}, "amorphous SiO₂": {"valence": -2.74, "conduction": 4.74}}, "HISS": {"monolayer MoS₂": {"valence": 0.0, "conduction": 2.14}, "amorphous SiO₂": {"valence": -3.37, "conduction": 5.18}}, "TASK": {"monolayer MoS₂": {"valence": 0.0, "conduction": 1.76}, "amorphous SiO₂": {"valence": -2.35, "conduction": 6.14}}, "r²SCAN": {"monolayer MoS₂": {"valence": 0.0, "conduction": 1.73}, "amorphous SiO₂": {"valence": -2.11, "conduction": 4.14}}}, "lowest held charges as the Fermi level rises through the gap of monolayer MoS₂": {"HSE06": ["+2", "0"], "HISS": ["+2", "0"], "TASK": ["+2", "0"], "r²SCAN": ["0"]}, "charge_transition_levels": [{"charges": "+2/+1", "eV": {"HSE06": 1.3, "HISS": 1.48, "TASK": 1.26, "r²SCAN": 1.05}, "against monolayer MoS₂": {"in the gap": ["HSE06", "HISS", "TASK", "r²SCAN"]}, "in_HSE06": {"both_charges_can_be_the_lowest": false, "mass_weighted_distortion_angstrom_root_u": 28.7, "note": "The two charges differ in their bonds, so the distortion and any relaxation energy include that rebonding, which may have a barrier.", "from the edges of monolayer MoS₂, eV": {"over_valence": 1.3, "under_conduction": 0.82}, "from the edges of amorphous SiO₂, eV": {"over_valence": 4.03, "under_conduction": 3.44}}}, {"charges": "+2/0", "eV": {"HSE06": 0.1, "HISS": 0.24, "TASK": 0.07, "r²SCAN": -0.11}, "against monolayer MoS₂": {"in the gap": ["HSE06", "HISS", "TASK"], "under the valence edge": ["r²SCAN"]}, "in_HSE06": {"both_charges_can_be_the_lowest": true, "mass_weighted_distortion_angstrom_root_u": 32.9, "note": "The two charges differ in their bonds, so the distortion and any relaxation energy include that rebonding, which may have a barrier.", "from the edges of monolayer MoS₂, eV": {"over_valence": 0.1, "under_conduction": 2.02}, "from the edges of amorphous SiO₂, eV": {"over_valence": 2.83, "under_conduction": 4.64}}}, {"charges": "+1/0", "eV": {"HSE06": -1.11, "HISS": -1.0, "TASK": -1.12, "r²SCAN": -1.27}, "against monolayer MoS₂": {"under the valence edge": ["HSE06", "HISS", "TASK", "r²SCAN"]}, "in_HSE06": {"both_charges_can_be_the_lowest": false, "mass_weighted_distortion_angstrom_root_u": 9.7, "note": "The two charges differ in their bonds, so the distortion and any relaxation energy include that rebonding, which may have a barrier.", "from the edges of monolayer MoS₂, eV": {"over_valence": -1.11, "under_conduction": 3.23}, "from the edges of amorphous SiO₂, eV": {"over_valence": 1.63, "under_conduction": 5.84}, "eV in a cell of twice the area": -1.14}}], "U = E(q+1) + E(q−1) − 2E(q), in eV, by q": {"+1": {"HSE06": -2.4, "HISS": -2.49, "TASK": -2.38, "r²SCAN": -2.31}}, "charge_states": [{"charge": "+2", "formation_energy_eV": {"HSE06": 5.6, "HISS": 5.61, "r²SCAN": 6.15}, "in_HSE06": {"net_spin_moment_mu_B": 0, "atoms": [{"atom": "Si61", "bonds_angstrom": {"O144": 1.583, "O174": 1.585, "O107": 1.604, "O114": 1.778}, "bond_angles_degrees": [103.8, 107.4, 108.3, 111.4, 112.5, 113.3], "iao_charge": 1.83, "iao_charge_in_the_clean_stack": 1.83}, {"atom": "Si72", "bonds_angstrom": {"O173": 1.606, "O165": 1.613, "O120": 1.618, "O117": 1.81}, "bond_angles_degrees": [98.3, 103.3, 106.4, 110.6, 119.1, 119.5], "iao_charge": 1.84, "iao_charge_in_the_clean_stack": 1.84}], "distances_across_the_defect_angstrom": {"Si61–Si72": 4.93}, "new_bonds_angstrom": {"Si61–O114": 1.78, "Si72–O117": 1.81}, "largest_move_of_a_host_atom_angstrom": {"within 5 Å": 1.92, "beyond": 2.86}, "included_correction_for_periodic_images_eV": 0.83, "near_atoms_angstrom": {"O165": [0.62, 0.82, -1.37], "Si72": [1.28, -0.52, -1.99], "O145": [-0.99, -2.42, -0.72], "O173": [2.01, -1.55, -1.0], "Si78": [0.53, 2.44, -1.67], "O120": [0.18, -1.37, -2.81], "O131": [-2.22, -0.27, 2.2], "O174": [-0.58, 2.5, 1.89], "O144": [0.23, 3.37, -0.38], "O107": [2.01, 2.46, 1.32], "Si61": [0.62, 3.23, 1.15], "Si64": [-0.72, -2.68, -2.31], "O92": [-3.52, 0.96, 0.27], "Si62": [-3.53, -0.31, 1.25], "O162": [-0.11, -1.18, 3.58], "O117": [2.65, 0.25, -2.88], "Si68": [2.59, -3.07, -0.75], "O113": [1.58, -3.91, 0.25], "O114": [0.88, 4.79, 1.96]}}, "higher_forms_without_the_electronic_search": {"r²SCAN": [{"eV_higher": 0.43, "net_spin_moment_mu_B": 0, "new_bonds_angstrom": {"Si61–O164": 1.78, "Si72–O117": 1.82}}, {"eV_higher": 0.55, "net_spin_moment_mu_B": 0, "new_bonds_angstrom": {"Si61–O114": 1.79, "Si72–O145": 1.82}}, {"eV_higher": 0.74, "net_spin_moment_mu_B": 0, "new_bonds_angstrom": {"Si61–O165": 1.83, "Si72–O117": 1.77}}]}}, {"charge": "+1", "formation_energy_eV": {"HSE06": 6.9, "HISS": 7.1, "r²SCAN": 7.2}, "in_HSE06": {"net_spin_moment_mu_B": 1, "atoms": [{"atom": "Si61", "bonds_angstrom": {"O174": 1.566, "O107": 1.584, "O144": 1.633, "O165": 1.765}, "bond_angles_degrees": [88.0, 107.3, 111.8, 113.0, 114.3, 119.8], "iao_charge": 1.83, "iao_charge_in_the_clean_stack": 1.83}, {"atom": "Si72", "bonds_angstrom": {"O120": 1.6, "O173": 1.612, "O165": 1.78}, "bond_angles_degrees": [105.9, 111.3, 113.7], "iao_charge": 1.42, "iao_charge_in_the_clean_stack": 1.84}], "distances_across_the_defect_angstrom": {"Si61–Si72": 3.4}, "new_bonds_angstrom": {"Si61–O165": 1.77}, "largest_move_of_a_host_atom_angstrom": {"within 5 Å": 1.36, "beyond": 0.69}, "hirshfeld_spins": {"Si72": 0.64}, "hyperfine_couplings_MHz": [{"atom": "Si72", "isotope": "Si-29", "isotropic": -1384.3, "principal_values": [-1500.7, -1326.4, -1325.9]}, {"atom": "O165", "isotope": "O-17", "isotropic": -134.7, "principal_values": [-152.0, -126.6, -125.7]}, {"atom": "O120", "isotope": "O-17", "isotropic": -93.0, "principal_values": [-113.2, -83.5, -82.2]}, {"atom": "O173", "isotope": "O-17", "isotropic": -59.3, "principal_values": [-78.4, -50.1, -49.4]}], "localised_orbitals": [{"eV": -1.67, "spin": "up", "filling": 1.0, "share_on_the_near_atoms": 0.89, "largest_shares": {"Si72": 0.58}}, {"eV": 1.7, "spin": "down", "filling": 0.0, "share_on_the_near_atoms": 0.86, "largest_shares": {"Si72": 0.55, "O165": 0.09}}], "included_correction_for_periodic_images_eV": 0.24, "near_atoms_angstrom": {"O165": [0.42, 1.03, -1.06], "Si61": [0.42, 1.85, 0.5], "Si72": [0.9, -0.42, -1.98], "O174": [-0.86, 1.8, 1.41], "O107": [1.76, 1.45, 1.25], "O120": [-0.28, -1.48, -2.17], "O173": [2.14, -1.06, -1.17], "O131": [-2.17, -0.42, 2.25], "Si78": [0.77, 2.66, -1.78], "O144": [0.53, 3.27, -0.31], "O145": [-1.27, -3.12, -0.45], "O92": [-3.36, 0.76, 0.23], "O113": [1.64, -3.31, 0.03], "Si64": [-0.85, -3.01, -2.01], "Si62": [-3.49, -0.4, 1.33], "O162": [-0.02, -0.87, 3.73], "Si68": [2.76, -2.56, -0.88]}}, "change of HSE06's formation energy in a cell of twice the area, eV": 0.04, "higher_forms_without_the_electronic_search": {"HSE06": [{"eV_higher": 0.17, "net_spin_moment_mu_B": 1}], "r²SCAN": [{"eV_higher": 0.07, "net_spin_moment_mu_B": 1, "new_bonds_angstrom": {"Si61–O164": 1.79}}, {"eV_higher": 0.12, "net_spin_moment_mu_B": 1}]}}, {"charge": "0", "formation_energy_eV": {"HSE06": 5.79, "HISS": 6.09, "r²SCAN": 5.93}, "in_HSE06": {"net_spin_moment_mu_B": 0, "atoms": [{"atom": "Si61", "bonds_angstrom": {"O174": 1.603, "O107": 1.62, "O144": 1.639, "Si72": 2.418}, "bond_angles_degrees": [96.1, 103.7, 106.3, 106.9, 107.7, 132.9], "iao_charge": 1.36, "iao_charge_in_the_clean_stack": 1.83}, {"atom": "Si72", "bonds_angstrom": {"O120": 1.621, "O165": 1.629, "O173": 1.637, "Si61": 2.418}, "bond_angles_degrees": [90.7, 105.9, 106.6, 108.3, 109.8, 133.2], "iao_charge": 1.41, "iao_charge_in_the_clean_stack": 1.84}], "distances_across_the_defect_angstrom": {"Si61–Si72": 2.42}, "new_bonds_angstrom": {"Si61–Si72": 2.42}, "largest_move_of_a_host_atom_angstrom": {"within 5 Å": 0.35, "beyond": 0.34}, "localised_orbitals": [{"eV": -1.97, "spin": "both", "filling": 1.0, "share_on_the_near_atoms": 0.93, "largest_shares": {"Si61": 0.26, "Si72": 0.24, "O165": 0.11, "O173": 0.07}}], "included_correction_for_periodic_images_eV": 0.0, "near_atoms_angstrom": {"Si61": [0.33, 1.27, 0.53], "Si72": [0.65, -0.37, -1.22], "O174": [-0.9, 1.61, 1.49], "O120": [-0.3, -1.54, -1.83], "O107": [1.67, 1.27, 1.44], "O165": [0.72, 0.8, -2.34], "O173": [2.13, -1.05, -1.03], "O144": [0.44, 2.58, -0.45], "Si78": [0.81, 2.4, -2.0], "O131": [-2.25, -0.52, 2.31], "O92": [-3.38, 0.68, 0.22], "O145": [-1.35, -3.33, -0.32], "Si64": [-0.86, -3.06, -1.85], "O113": [1.57, -3.36, 0.02], "Si68": [2.71, -2.55, -0.83], "Si62": [-3.54, -0.46, 1.35], "O162": [-0.07, -0.91, 3.76]}}, "change of HSE06's formation energy in a cell of twice the area, eV": 0.0}], "to_add_to_HSE06's_formation_energies_eV": {"with O from amorphous SiO₂ that is in equilibrium with the element Si": -4.3}, "agreement_of_the_functionals": {"formation_energies_of_one_sign": "3 of 3"}, "run_times": ["r²SCAN relaxation in our DFT code, 12 runs (182 to 183 atoms): 63 to 452 s each on 16 vCPUs (AMD EPYC, Intel Xeon).", "search of the defect's forms with the learned potential PET-MAD, 2 runs (182 atoms): 216 to 300 s each on 16 vCPUs (AMD EPYC).", "r²SCAN single point with a search for lower states in our DFT code (183 atoms): 199 s on 16 vCPUs (AMD EPYC).", "r²SCAN rough single points on the proposed forms in our DFT code, 3 runs (182 atoms): 35 to 126 s each on 16 vCPUs (AMD EPYC, AMD EPYC 9755, Intel Xeon).", "relaxations with a learned potential, and not DFT, 6 runs (182 atoms): 3 to 7 s each on one shared H100.", "r²SCAN single point with a search for lower states in our DFT code, 4 runs (182 atoms): 12 to 18 s each on one H100.", "r²SCAN relaxation in our DFT code, 8 runs (182 to 183 atoms): 14 to 27 s each on one H100.", "HSE06 relaxation in our DFT code (183 atoms): 453 s on 16 vCPUs (AMD EPYC).", "HSE06 single point with a search for lower states in our DFT code (183 atoms): 909 s on 16 vCPUs (AMD EPYC).", "HSE06 relaxation in our DFT code, 7 runs (182 to 365 atoms): 15 to 82 s each on one H100.", "HSE06 single point with a search for lower states in our DFT code, 4 runs (182 atoms): 32 to 98 s each on one H100.", "HISS single point with a search for lower states in our DFT code, 3 runs (182 atoms): 49 to 56 s each on one H100.", "HISS single point with a search for lower states in our DFT code (183 atoms): 1,029 s on 16 vCPUs (AMD EPYC).", "TASK single point with a search for lower states in our DFT code, 3 runs (182 atoms): 13 to 18 s each on one H100.", "TASK single point with a search for lower states in our DFT code (183 atoms): 193 s on 16 vCPUs (AMD EPYC).", "HSE06 relaxation in our DFT code (366 atoms): 61 s on one H200."]}